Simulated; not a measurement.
{"formula": "LaCoSb2", "space_group": "P4/nmm", "property": "orbital make-up of the electronic states", "method": {"name": "r²SCAN, with Löwdin's projections of the states", "program": "our DFT code", "known_error": "In our tests on 61 crystals, our DFT code and VASP agreed within 0.05 eV on a centre and 1 point on a share nine times in ten, but another choice of orbitals often changes a share by 10 to 60% of itself, and typically moves a centre by 0.1 eV, or by 0.3 for an early metal's d and 0.7 for a metal's p."}, "notes": ["Our DFT code projects the states on free atoms' orbitals, made orthogonal by Löwdin's method, and our own script averages over energy, so counts and shares are approximate.", "A shell's centre is the mean energy of the middle 80% of its filled states, over all its element's atoms, and its marks are the means around their 10% and 90% points. Its count includes its share of the bonds, so a formally empty shell has one too.", "Energies are from the Fermi level, and states are counted down to −12 eV, or −17 for La 5d, Sb 5s and Sb 5p. A shell may have gaps between its marks, so its centre is a mean and needn't be a level. Weight in a distant band can pull a mark far out, and the centre too.", "Densities of states are of both spins, and are converged to about 5%, except beside narrow peaks and in dips. Those at the Fermi level are averaged over about 0.1 eV, so beside a steep edge they take in its tail.", "The rest of the states lies in shells that aren't named, such as most elements' outer s, or in no orbital, as between the atoms. Most metals' empty p shells aren't projected on, so their neighbours' counts and shares take in part of that weight.", "The d shell of La is wide enough to take in part of the neighbours' states, so its weight in the filled states and at the Fermi level can be too high.", "The f shell of La is empty in the free atom, so its count is mixed in from other states, and its weight in the filled states and at the Fermi level depends much on the projection.", "These states are calculated without spin–orbit coupling, which would split Sb 5p.", "The remaining notes are on the crystal's structure and ground state.", "r²SCAN puts the magnetic metals Cr, Fe and Co too low in energy beside many of their compounds, so one that has been made can seem unstable, most of all where that element is among its competing phases.", "r²SCAN can give a metal moments that are too large, or that the real one lacks, and can choose the wrong order."], "caution": "The crystal's structure or ground state is in some doubt; see the notes after the results.", "values": {"filled_shells": {"La 5d": {"electrons_per_atom": 2.3, "centre_eV": -2.57, "lower_mark_eV": null, "upper_mark_eV": -0.5}, "La 4f": {"electrons_per_atom": 0.2, "centre_eV": -1.5, "lower_mark_eV": -4.8, "upper_mark_eV": -0.2}, "Co 3d": {"electrons_per_atom": 7.9, "centre_eV": -1.97, "lower_mark_eV": -3.6, "upper_mark_eV": -0.6}, "Sb 5s": {"electrons_per_atom": 1.6, "centre_eV": -9.52, "lower_mark_eV": -10.8, "upper_mark_eV": -5.5}, "Sb 5p": {"electrons_per_atom": 3.5, "centre_eV": -2.96, "lower_mark_eV": -5.3, "upper_mark_eV": -1.0}}, "states_at_the_fermi_level_per_eV_per_atom": 0.42, "mean_states_per_eV_per_atom_in_ranges_from_the_fermi_level": {"−1.5 to 0 eV": 0.88, "−0.3 to 0 eV": 0.56, "0 to 0.3 eV": 0.34, "0 to 1.5 eV": 0.49}, "shares_at_the_fermi_level_percent": {"Co 3d": 35, "Sb 5p": 33, "La 5d": 18, "La 4f": 6, "Sb 5s": 3, "the rest": 6}, "states_at_the_fermi_level_per_eV_per_atom_of_its_element": {"La 5d": 0.3, "La 4f": 0.096, "Co 3d": 0.58, "Sb 5s": 0.025, "Sb 5p": 0.27}}, "structure": {"origin_choice": 2, "cell": {"a": 4.429, "c": 10.108}, "sites": [["La", "2c", 0.25, 0.25, 0.2398], ["Co", "2a", 0.75, 0.25, 0], ["Sb", "2b", 0.75, 0.25, 0.5], ["Sb", "2c", 0.25, 0.25, 0.8726]], "relaxed_in": "r²SCAN", "starting_structure": "a calculated one from the Materials Project"}, "ground_state": {"method": "r²SCAN", "program": "our DFT code", "energy_above_hull_meV_per_atom": 85, "magnetic_order": "antiferromagnetic"}, "notes_on_the_results": {"notes": ["Part of La 5d lies far down, among the s bands, which pull its lower mark down to −8.0 eV, so that isn't given as a value.", "Within 1.5 eV of the Fermi level the density of states, per eV and atom and averaged over about 0.1 eV, is highest (1.28) at −0.95 eV. Within 1.5 eV of the Fermi level it is lowest (0.32) at +0.15 eV.", "The remaining notes are on the crystal's structure and ground state.", "In its magnetic order, a distortion strains the crystal by up to 0.3% and shifts atoms by up to 0.05 Å, which is averaged out in the structure that is given."]}, "run_times": {"this_property": ["Our DFT code, r²SCAN single point with density of states (32 atoms, 72 k-points, 462-point k-mesh for the density of states, spin-polarised): 5.4 min on 16 vCPUs (AMD EPYC)."]}}